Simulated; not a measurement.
{"formula": "La3Co2Al3", "space_group": "C2/m", "property": "relaxed structure and formation energy", "method": {"name": "r²SCAN", "program": "dft", "known_error": "On alloys and other crystals with few anions or none in our tests, it missed measured formation enthalpies by 0.05 eV per atom and volumes by 1.5% on average. Its competing phases and elements may have used any of our builds. Put on one zero, their energies agreed within 0.13 meV per atom in nine of ten, but about one magnetic run in fifty ended in another state."}, "notes": ["A learned potential took the relaxation's first steps, and DFT finished it. No distortion of lower symmetry was looked for, except any that an order of spins or orbitals brings, so the crystal may be unstable against one.", "The hull is built from a list of measured and predicted phases of these elements, in the same method. Most of those were relaxed by a learned potential and then loosely by DFT, which in a few left the potential's cell as it was.", "In our tests the cohesive energies of 22 transition metals missed by 0.4 eV per atom on average, and a compound carries its elements' errors in proportion.", "The states at the Fermi level are averaged over about 0.1 eV.", "A label such as La1 counts that element's sites, in the structure's order.", "The formation energy is relative to double hcp La, ferromagnetic fcc Co (lower in r²SCAN than its usual form) and fcc Al.", "Our list of phases has no other structure of this formula, so none was compared.", "r²SCAN puts the magnetic metals Cr, Fe and Co too low in energy beside many of their compounds, so one that has been made can seem unstable, most of all where that element is among its competing phases. In our tests, the formation energies of CoSb, Co₂P, Zr₂Co, HfCo₂, FeGe, FeSi and Cr₃Si lay about 0.1 to 0.2 eV per atom above measured ones, but those of Pt's alloys with Cr or Fe (CrPt₃, FePt, FePt₃ and Fe₃Pt) lay about as far below."], "structure": {"cell": {"a": 16.234, "b": 4.485, "c": 4.967, "beta": 99.83}, "sites": [["La", "2a", 0, 0, 0], ["La", "4i", 0.1651, 0, 0.5571], ["Co", "4i", 0.2081, 0, 0.0708], ["Al", "2d", 0, 0.5, 0.5], ["Al", "4i", 0.3526, 0, 0.9735]], "relaxed_in": "r²SCAN", "before_relaxation": {"source": "a calculated one from the Open Quantum Materials Database", "space_group": "C2/m", "cell": {"a": 16.176, "b": 4.477, "c": 4.994, "beta": 98.69}, "sites": [["La", "2a", 0, 0, 0], ["La", "4i", 0.1643, 0, 0.5675], ["Co", "4i", 0.2097, 0, 0.0815], ["Al", "2d", 0, 0.5, 0.5], ["Al", "4i", 0.3534, 0, 0.9526]]}}, "values": {"formation_energy_eV_per_atom": -0.339, "energy_above_hull_meV_per_atom": 60, "cohesive_energy_eV_per_atom": 4.34, "band_gap_eV": 0.0, "states_at_fermi_level_per_eV_per_atom": 0.49, "unenhanced_sommerfeld_coefficient_mJ_per_K2_per_mol_of_atoms": 1.14, "density_g_per_cm3": 5.74, "volume_Å3_per_atom": 22.27, "magnetic_order": "none", "dimensions_of_bonding": 3, "is_polar": false, "nearest_neighbours_Å": {"Co–Al": 2.44, "La–Co": 2.53, "Al–Al": 3.23, "La–Al": 3.27}, "neighbours": {"La1": "8 Al (4 at 3.27 and 4 at 3.35 Å), 2 Co at 3.34 Å and 4 La (2 at 3.51 and 2 at 3.75 Å)", "La2": "4 Co (1 at 2.53, 1 at 2.63 and 2 at 3.37 Å, the nearest two 149° apart), 7 Al at 3.28 to 3.47 Å and 4 La (1 at 3.51, 2 at 3.67 and 1 at 3.75 Å)", "Co": "3 Al (2 at 2.44 and 1 at 2.47 Å), 5 La (2 at 2.53 to 2.63 and 3 at 3.34 to 3.37 Å) and 2 Co at 2.78 Å", "Al1": "2 Al at 3.23 Å and 8 La (4 at 3.35 and 4 at 3.47 Å)", "Al2": "3 Co (2 at 2.44 and 1 at 2.47 Å), 1 Al at 3.23 Å and 7 La at 3.27 to 3.43 Å"}, "lowest_mixture_of_other_formulas": [{"formula": "CoAl", "space_group": "Pm-3m", "share_of_atoms": 0.5, "formation_energy_eV_per_atom": -0.537, "structure_is_from": "the Materials Project"}, {"formula": "La3Al", "space_group": "P6_3/mmc", "share_of_atoms": 0.5, "formation_energy_eV_per_atom": -0.259, "structure_is_from": "the Materials Project"}], "energy_above_that_mixture_meV_per_atom": 60}, "notes_on_the_results": {"notes": ["The relaxed crystal is itself among the listed phases, one from OQMD.", "No lower state came from starting with parallel or opposed spins."]}, "run_times": {"relaxation_and_ground_state": ["The learned potential PET-OMat, first guess at the structure, which DFT may not use (8 atoms): 12 s on 4 vCPUs (AMD EPYC).", "r²SCAN single point, 3 runs (8 atoms): from 14 s (60 k-points, spin-polarised) to 16 s (288 k-points, light settings) on 4 vCPUs, summing to 45 s.", "r²SCAN single point, 9 runs: from 7 s (8 atoms, 280 k-points, spin-polarised, light settings) to 20 s (16 atoms, 144 k-points, spin-polarised, light settings) on 16 vCPUs (AMD EPYC), summing to 1.9 min.", "r²SCAN relaxation (8 atoms, 240 k-points, 8 steps): 50 s on 4 vCPUs (Intel Xeon 6975P-C).", "r²SCAN single point with band energies (8 atoms, 280 k-points, bands at 341 k-points): 27 s on 4 vCPUs (AMD EPYC 9R45).", "Together these used 40 vCPU-minutes."]}}